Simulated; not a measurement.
{"formula": "ScPaBr6", "space_group": "C2/m", "property": "relaxed structure and formation energy", "method": {"name": "r²SCAN+rVV10", "program": "dft", "known_error": "On compounds of Pa to Cm in our tests, with or without rVV10, it missed over 50 measured formation enthalpies by 0.07 to 0.08 eV per atom and 147 volumes by 2.2% on average. Its competing phases and elements may have used any of our builds. Put on one zero, their energies agreed within 0.13 meV per atom in nine of ten, but about one magnetic run in fifty ended in another state."}, "notes": ["A learned potential took the relaxation's first steps, and DFT finished it. No distortion of lower symmetry was looked for, except any that an order of spins or orbitals brings, so the crystal may be unstable against one.", "The values with spin–orbit coupling rest on a further run, with no atom moved and the spins started along c. All the others leave it out. With Pa to Cm we haven't tested the coupling's effect on the formation energy against measurement, and it can differ much between functionals and between programs.", "The hull is built from a list of measured and predicted phases of these elements, in the same method. Most of those were relaxed by a learned potential and then loosely by DFT, which in a few left the potential's cell as it was.", "In our tests the cohesive energies of 22 transition metals missed by 0.4 eV per atom on average, and a compound carries its elements' errors in proportion.", "In our tests the cohesive energies of Th to Cm missed by up to 1 eV per atom.", "A label such as Br1 counts that element's sites, in the structure's order.", "Our list of phases has no other structure of this formula, so none was compared.", "Few compounds of Pa have been made, so a missing competing phase is likelier than usual.", "A partly filled 5f shell has several states in r²SCAN, and a calculation can end in one that is up to 0.1 eV per atom above the lowest, with another gap and another ranking of the magnetic orders.", "The moments on protactinium are the spins alone, without the orbital moment, which opposes the spin and is usually as large or larger. The real moments on protactinium, and their order, may be quite different, or they may vanish.", "Protactinium has no stable isotope, so this crystal is radioactive.", "Its gap is called direct or indirect in the zone of the magnetic cell, which is twice as large as the crystal's primitive cell and folds its bands. r²SCAN puts the filled 5f levels of protactinium too high and the empty ones too low, so the real gap may be much wider than r²SCAN's, as it was by 1.5 to 2 eV in our tests of three dioxides.", "r²SCAN+rVV10 can choose the wrong magnetic order, or give one to a crystal that really has none."], "caution": "Some of these results are doubtful; see the notes after them.", "structure": {"cell": {"a": 6.799, "b": 11.811, "c": 6.788, "beta": 109.39}, "sites": [["Sc", "2a", 0, 0, 0], ["Pa", "2d", 0, 0.5, 0.5], ["Br", "4i", 0.2469, 0, 0.7591], ["Br", "8j", 0.2334, 0.165, 0.239]], "relaxed_in": "r²SCAN+rVV10", "before_relaxation": {"source": "a calculated one from the Alexandria database", "space_group": "C2/m", "cell": {"a": 6.839, "b": 13.497, "c": 6.836, "beta": 109.71}, "sites": [["Sc", "2a", 0, 0, 0], ["Pa", "2d", 0, 0.5, 0.5], ["Br", "4i", 0.2465, 0, 0.7554], ["Br", "8j", 0.2365, 0.1457, 0.2381]]}}, "values": {"formation_energy_eV_per_atom": -1.725, "energy_above_hull_meV_per_atom": 71, "cohesive_energy_eV_per_atom": 4.22, "band_gap_eV": 0.33, "gap_is_direct": false, "least_direct_gap_eV": 0.35, "density_g_per_cm3": 4.88, "volume_Å3_per_atom": 32.14, "magnetic_order": "antiferromagnetic", "kind_of_order_is_decided_in_this_method": false, "net_moment_μB_per_formula_unit": 0.0, "formation_energy_with_spin_orbit_eV_per_atom": -1.715, "band_gap_with_spin_orbit_eV": 0.4, "dimensions_of_bonding": 2, "is_polar": false, "nearest_neighbours_Å": {"Sc–Br": 2.69, "Pa–Br": 2.84}, "neighbours": {"Sc": "6 Br (4 at 2.69 and 2 at 2.70 Å) [ScBr₆ octahedron]", "Pa": "6 Br at 2.84 Å [PaBr₆ octahedron, angles 86 to 94°]", "Br1": "1 Sc at 2.70 Å and 1 Pa at 2.84 Å", "Br2": "1 Sc at 2.69 Å and 1 Pa at 2.84 Å"}, "shortest_distances_of_other_pairs_Å": {"Sc–Pa": 3.93}, "lowest_mixture_of_other_formulas": [{"formula": "PaBr3", "space_group": "Cmcm", "share_of_atoms": 0.5, "formation_energy_eV_per_atom": -1.637, "structure_is_by_analogy": true}, {"formula": "ScBr3", "space_group": "R-3", "share_of_atoms": 0.5, "formation_energy_eV_per_atom": -1.954, "structure_is_by_analogy": true}], "energy_above_that_mixture_meV_per_atom": 71}, "notes_on_the_results": {"notes": ["Through its 6 Br, Sc shares edges with 2 Pa, and corners with 2 Pa. Through its 6 Br, Pa shares edges with 2 Sc, and corners with 2 Sc.", "The strongest bonds, judged by their lengths, form layers, and the shortest contact between those is Br–Br at 3.89 Å.", "The formation energy is relative to hcp Sc (ferromagnetic in r²SCAN+rVV10, unlike the real metal; the moments lower that metal by about 40 meV per Sc atom), tetragonal Pa and solid Br₂.", "The magnetic order is undecided, since the lowest states are too close to rank with confidence.", "The gap depends on the order: in r²SCAN+rVV10 and on the same k-points, another state, with a net moment of 2.0 μB per formula unit, has a gap that is 0.11 eV narrower.", "Spin–orbit coupling changes the gap by at most a third, and on average narrows the direct gaps by under a third of the least one, so the bands are taken not to be inverted by it."]}, "run_times": {"relaxation_and_ground_state": ["The learned potential PET-MAD, first guess at the structure, which DFT may not use (8 atoms): 12 s on 4 vCPUs (Intel Xeon).", "r²SCAN+rVV10 single point, 4 runs (8 atoms, spin-polarised): from 35 s (60 k-points, light settings) to 51 s (36 k-points) on 4 vCPUs (Intel Xeon), summing to 3.0 min.", "r²SCAN+rVV10 single point, 5 runs (spin-polarised, light settings): from 8 s to 40 s (both of those: 16 atoms, 32 k-points) on 16 vCPUs, summing to 2.2 min.", "r²SCAN+rVV10 relaxation (8 atoms, 80 k-points, spin-polarised, 7 steps): 30 s on 16 vCPUs (Intel Xeon).", "r²SCAN+rVV10 relaxation, 3 runs (spin-polarised): from 25 s (8 atoms, 80 k-points, 2 steps) to 88 s (16 atoms, 90 k-points, 2 steps) on 16 vCPUs, summing to 3.3 min.", "r²SCAN+rVV10 single point, 9 runs (spin-polarised): from 4 s (16 atoms, 40 k-points, light settings) to 18 s (16 atoms, 32 k-points, light settings) on 16 vCPUs, summing to 88 s.", "r²SCAN+rVV10 single point (8 atoms, 60 k-points, light settings): 11 s on 4 vCPUs (Intel Xeon).", "r²SCAN+rVV10 single point with band energies, 3 runs (16 atoms, spin-polarised): from 26 s (90 k-points, bands at 38 k-points) to 87 s (90 k-points, bands at 87 k-points) on 16 vCPUs, summing to 2.8 min.", "r²SCAN+rVV10+SOC single point with band energies, 2 runs (16 atoms, 32 k-points): 23 s (with a search for the band edges over many further k-points) and 75 s (bands at 14 k-points) on 16 vCPUs.", "Together these used 3.4 vCPU-hours."]}}